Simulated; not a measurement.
{"formula": "BaAl2Si2O8", "space_group": "P-3", "property": "electronic permittivity and Born charges", "method": {"name": "HSE06 perturbation theory, with the ions held, on the structure from r²SCAN", "program": "dft", "known_error": "In our tests of HSE06 on 19 crystals without moments, the electronic permittivity was typically 2% from the measured one, and at worst 35% too low."}, "notes": ["The indices and the reflectance, at normal incidence, hold well below the gap and above the vibrations, and the polarisability is by Clausius and Mossotti's relation. A single permittivity is a mean over directions, and the single index and the reflectance follow from the mean electronic permittivity. The principal indices are listed lowest first, and the birefringence is their spread.", "Tensors have x along a and y in the plane of a and b, and a Born tensor is that of the atom at its site's listed position, with a row for each direction of the field. An element's sites are numbered in the structure's order.", "The structure's stability wasn't tested in HSE06.", "The remaining notes are on the crystal's structure and ground state.", "The gap in r²SCAN is typically 20 to 30% too narrow, by our tests."], "structure": {"cell": {"a": 5.297, "c": 7.826}, "sites": [["Ba", "1a", 0, 0, 0], ["Al", "2d", "1/3", "2/3", 0.2953], ["Si", "2d", "1/3", "2/3", 0.7157], ["O", "2d", "1/3", "2/3", 0.5129], ["O", "6g", 0.0112, 0.4381, 0.7923]], "relaxed_in": "r²SCAN", "starting_structure": "a calculated one from the Materials Project"}, "values": {"electronic_permittivity": 2.43, "refractive_index": 1.56, "principal_refractive_indices": [1.557, 1.557, 1.563], "birefringence": 0.006, "reflectance_below_the_gap": 0.048, "electronic_polarisability_Å3_per_formula_unit": 14.7, "electronic_permittivity_tensor": [[2.42, 0, 0], [0, 2.42, 0], [0, 0, 2.44]], "born_charges_e": [{"site": "Ba", "mean": 2.65, "tensor": [[2.69, 0.02, 0], [-0.02, 2.69, 0], [0, 0, 2.57]]}, {"site": "Al", "mean": 2.67, "tensor": [[2.63, -0.03, 0], [0.03, 2.63, 0], [0, 0, 2.73]]}, {"site": "Si", "mean": 3.06, "tensor": [[3.01, -0.01, 0], [0.01, 3.01, 0], [0, 0, 3.15]]}, {"site": "O1", "mean": -1.7, "tensor": [[-1.16, 0.01, 0], [-0.01, -1.16, 0], [0, 0, -2.79]]}, {"site": "O2", "mean": -1.78, "tensor": [[-2.11, -0.43, -0.04], [-0.44, -1.78, 0.26], [-0.05, 0.27, -1.46]]}]}, "measured": ["Measured on BaAl2Si2O8 (celsian, C2/c): refractive index 1.59 (at 589 nm, single listed value).", "Measured on BaAl2Si2O8 (celsian, C2/c): refractive index 1.59 (at 589 nm, single value for birefringent crystal).", "Measured on BaAl2Si2O8 (celsian, C2/c): size of the birefringence 0.01 (at 589 nm)."], "ground_state": {"method": "r²SCAN", "program": "dft", "energy_above_hull_meV_per_atom": 0, "magnetic_order": "none"}, "run_times": {"this_property": ["HSE06 single point (13 atoms, 18 k-points): 6 s on 16 vCPUs (AMD EPYC).", "HSE06 DFPT permittivity and Born charges with their ground state (13 atoms, 18 k-points, 32-point k-mesh for the field's response in a reduced basis, 18-point k-mesh for the exact exchange in that response): 6.6 min on 32 vCPUs (AMD EPYC).", "Together these used 3.6 vCPU-hours."]}}